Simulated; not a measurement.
{"formula": "LaFeSb2", "space_group": "Pmma", "property": "orbital make-up of the electronic states", "method": {"name": "r²SCAN, with Löwdin's projections of the states", "program": "our DFT code", "known_error": "In our tests on 61 crystals, our DFT code and VASP agreed within 0.05 eV on a centre and 1 point on a share nine times in ten, but another choice of orbitals often changes a share by 10 to 60% of itself, and typically moves a centre by 0.1 eV, or by 0.3 for an early metal's d and 0.7 for a metal's p."}, "notes": ["Our DFT code projects the states on free atoms' orbitals, made orthogonal by Löwdin's method, and our own script averages over energy, so counts and shares are approximate.", "A shell's centre is the mean energy of the middle 80% of its filled states, over all its element's atoms, and its marks are the means around their 10% and 90% points. Its count includes its share of the bonds, so a formally empty shell has one too.", "Energies are from the Fermi level, and states are counted down to −12 eV, or −17 for La 5d, Sb 5s and Sb 5p. A shell may have gaps between its marks, so its centre is a mean and needn't be a level. Weight in a distant band can pull a mark far out, and the centre too.", "Densities of states are of both spins, and are converged to about 5%, except beside narrow peaks and in dips. Those at the Fermi level are averaged over about 0.1 eV, so beside a steep edge they take in its tail.", "The rest of the states lies in shells that aren't named, such as most elements' outer s, or in no orbital, as between the atoms. Most metals' empty p shells aren't projected on, so their neighbours' counts and shares take in part of that weight.", "The d shell of La is wide enough to take in part of the neighbours' states, so its weight in the filled states and at the Fermi level can be too high.", "The f shell of La is empty in the free atom, so its count is mixed in from other states, and its weight in the filled states and at the Fermi level depends much on the projection.", "These states are calculated without spin–orbit coupling, which would split Sb 5p.", "The remaining notes are on the crystal's structure and ground state.", "r²SCAN puts the magnetic metals Cr, Fe and Co too low in energy beside many of their compounds, so one that has been made can seem unstable, most of all where that element is among its competing phases.", "r²SCAN can give a metal moments that are too large, or that the real one lacks, and can choose the wrong order."], "caution": "The crystal's structure or ground state is in some doubt; see the notes after the results.", "values": {"filled_shells": {"La 5d": {"electrons_per_atom": 2.2, "centre_eV": -2.81, "lower_mark_eV": null, "upper_mark_eV": -0.8}, "La 4f": {"electrons_per_atom": 0.2, "centre_eV": -1.79, "lower_mark_eV": -5.1, "upper_mark_eV": -0.3}, "Fe 3d": {"electrons_per_atom": 6.7, "centre_eV": -3.06, "lower_mark_eV": -4.5, "upper_mark_eV": -0.9}, "Sb 5s": {"electrons_per_atom": 1.6, "centre_eV": -9.69, "lower_mark_eV": -11.1, "upper_mark_eV": -5.6}, "Sb 5p": {"electrons_per_atom": 3.6, "centre_eV": -3.08, "lower_mark_eV": -5.5, "upper_mark_eV": -1.3}}, "states_at_the_fermi_level_per_eV_per_atom": 0.4, "mean_states_per_eV_per_atom_in_ranges_from_the_fermi_level": {"−1.5 to 0 eV": 0.56, "−0.3 to 0 eV": 0.37, "0 to 0.3 eV": 0.43, "0 to 1.5 eV": 0.77}, "shares_at_the_fermi_level_percent": {"Fe 3d": 44, "Sb 5p": 22, "La 5d": 21, "La 4f": 5, "Sb 5s": 2, "the rest": 6}, "states_at_the_fermi_level_per_eV_per_atom_of_its_element": {"La 5d": 0.34, "La 4f": 0.074, "Fe 3d": 0.7, "Sb 5s": 0.018, "Sb 5p": 0.17}}, "structure": {"cell": {"a": 6.076, "b": 6.141, "c": 10.972}, "sites": [["La", "2e", 0.25, 0, 0.2624], ["La", "2f", 0.25, 0.5, 0.7317], ["Fe", "4g", 0, 0.2887, 0], ["Sb", "2e", 0.25, 0, 0.8689], ["Sb", "2f", 0.25, 0.5, 0.1627], ["Sb", "4h", 0, 0.2472, 0.5]], "relaxed_in": "r²SCAN", "starting_structure": "a calculated one from the Open Quantum Materials Database"}, "ground_state": {"method": "r²SCAN", "program": "our DFT code", "energy_above_hull_meV_per_atom": 78, "magnetic_order": "antiferromagnetic"}, "notes_on_the_results": {"notes": ["Part of La 5d lies far down, among the s bands, which pull its lower mark down to −8.2 eV, so that isn't given as a value.", "Within 1.5 eV of the Fermi level the density of states, per eV and atom and averaged over about 0.1 eV, is highest (1.08) at +1.00 eV. Within 1.5 eV of the Fermi level it is lowest (0.21) at −0.55 eV.", "The remaining notes are on the crystal's structure and ground state.", "The crystal's relaxation began in space group P4/nmm with 8 atoms in the primitive cell, and didn't keep that symmetry.", "Against the structure on which the magnetic orders were first compared, the lowest one's relaxation strains the crystal by up to 1.5% and shifts atoms by up to 0.23 Å."]}, "run_times": {"this_property": ["Our DFT code, r²SCAN single point with density of states (32 atoms, 72 k-points, 396-point k-mesh for the density of states, spin-polarised): 8.1 min on 16 vCPUs (Intel Xeon)."]}}